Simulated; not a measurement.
{"formula": "Pa", "space_group": "I4/mmm", "property": "relaxed structure and formation energy", "method": {"name": "r²SCAN", "program": "dft", "known_error": "On elements in our tests, it missed measured volumes by 1.5% on average."}, "notes": ["A learned potential took the relaxation's first steps, and DFT finished it. No distortion of lower symmetry was looked for, except any that an order of spins or orbitals brings, so the crystal may be unstable against one.", "The values with spin–orbit coupling rest on a further run, with no atom moved. All the others leave it out.", "The hull is built from a list of measured and predicted phases of these elements, in the same method. Most of those were relaxed by a learned potential and then loosely by DFT, which in a few left the potential's cell as it was.", "In our tests the cohesive energies of Th to Cm missed by up to 1 eV per atom.", "The states at the Fermi level are averaged over about 0.1 eV.", "Protactinium has no stable isotope, so this crystal is radioactive.", "DFT can miss strong correlation in the 5f bands of protactinium, so the real states at the Fermi level may be quite different."], "structure": {"cell": {"a": 3.927, "c": 3.175}, "sites": [["Pa", "2a", 0, 0, 0]], "relaxed_in": "r²SCAN", "before_relaxation": {"source": "a measured one from the Crystallography Open Database", "space_group": "I4/mmm", "cell": {"a": 3.925, "c": 3.238}, "sites": [["Pa", "2a", 0, 0, 0]]}}, "values": {"formation_energy_eV_per_atom": 0.0, "energy_above_hull_meV_per_atom": 0, "cohesive_energy_eV_per_atom": 6.37, "band_gap_eV": 0.0, "states_at_fermi_level_per_eV_per_atom": 2.16, "unenhanced_sommerfeld_coefficient_mJ_per_K2_per_mol_of_atoms": 5.08, "density_g_per_cm3": 15.67, "volume_Å3_per_atom": 24.48, "magnetic_order": "none", "band_gap_with_spin_orbit_eV": 0.0, "states_at_fermi_level_with_spin_orbit_per_eV_per_atom": 2.13, "dimensions_of_bonding": 3, "is_polar": false, "nearest_neighbours_Å": {"Pa–Pa": 3.18}, "neighbours": {"Pa": "10 Pa (2 at 3.18 and 8 at 3.20 Å)"}}, "measured": ["Measured at an unlisted temperature: a = 3.925 Å and c = 3.238 Å (Zachariasen, Acta Crystallographica, 1952; COD 2310022). The relaxed volume is 1.9% smaller.", "Measurements find no magnetic order (quoted by Lashley et al., arXiv:cond-mat/0410634, 2004).", "The measured Debye temperature is 185 K, in the low-temperature limit (quoted by KnowledgeDoor's Elements Handbook).", "The measured resistivity is 17.7 μΩ cm, at 273 K (quoted by Wikipedia).", "Measured: Sommerfeld coefficient 5 mJ/(K²·mol of atoms) (single crystal, small sample calorimetry).", "Measured: band gap 0 eV (a metal, no gap).", "Measured: cohesive energy 563 kJ/mol (standard enthalpy of atomization).", "Measured: cohesive energy 146 kcal/mol, or 6.33 eV per atom (enthalpy of atomisation at 298 K).", "Measured: cohesive energy 570 kJ/mol (body-centered tetragonal, enthalpy of vaporization at 298 K).", "Measured: density 15.37 g/cm³ (alpha, body-centred tetragonal).", "Measured: density 15.4 g/cm³ (bct).", "Measured: density 15.4 g/cm³ (293 K, given as specific gravity).", "Measured: volume 24.94 Å³/atom (diffraction)."], "notes_on_the_results": {"notes": ["The formation energy is relative to tetragonal Pa.", "Another structure of this formula, one from the Materials Project in space group P6_3/mmc, lies 22 meV per atom above the crystal.", "The relaxed crystal is itself among the listed phases, one from the Materials Project, and the Materials Project or the COD lists a sample in its space group.", "No lower state came from starting with parallel spins."]}, "run_times": {"relaxation_and_ground_state": ["r²SCAN single point, 3 runs (1 atom): from 4 s (7×7×7 k-mesh, spin-polarised) to 11 s (13×13×13 k-mesh, spin-polarised, light settings) on 4 vCPUs (AMD EPYC), summing to 19 s.", "r²SCAN relaxation, 2 runs (1 atom): 17 s (16×16×16 k-mesh, 5 steps) and 27 s (21×21×21 k-mesh, 4 steps) on 4 vCPUs (AMD EPYC).", "r²SCAN single point with band energies (1 atom, 12×12×12 k-mesh, bands at 746 k-points): 6 s on 4 vCPUs (AMD EPYC).", "r²SCAN single point with density of states (1 atom, 18×18×18 k-mesh): 10 s on 4 vCPUs (AMD EPYC).", "r²SCAN+SOC single point with density of states (1 atom, 18×18×18 k-mesh): 48 s on 4 vCPUs (AMD EPYC).", "Together these used 8.5 vCPU-minutes."]}}